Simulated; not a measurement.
{"formula": "Sr6RhPt2", "space_group": "P-31m", "property": "orbital make-up of the electronic states", "method": {"name": "r²SCAN, with Löwdin's projections of the states", "program": "our DFT code", "known_error": "In our tests on 61 crystals, our DFT code and VASP agreed within 0.05 eV on a centre and 1 point on a share nine times in ten, but another choice of orbitals often changes a share by 10 to 60% of itself, and typically moves a centre by 0.1 eV, or by 0.3 for an early metal's d and 0.7 for a metal's p."}, "notes": ["Our DFT code projects the states on free atoms' orbitals, made orthogonal by Löwdin's method, and our own script averages over energy, so counts and shares are approximate.", "A shell's centre is the mean energy of the middle 80% of its filled states, over all its element's atoms, and its marks are the means around their 10% and 90% points. Its count includes its share of the bonds, so a formally empty shell has one too.", "Energies are from the Fermi level, and states are counted down to −12 eV. A shell may have gaps between its marks, so its centre is a mean and needn't be a level. Weight in a distant band can pull a mark far out, and the centre too.", "Densities of states are of both spins, and are converged to about 5%, except beside narrow peaks and in dips. Those at the Fermi level are averaged over about 0.1 eV, so beside a steep edge they take in its tail.", "The rest of the states lies in shells that aren't named, such as most elements' outer s, or in no orbital, as between the atoms. Most metals' empty p shells aren't projected on, so their neighbours' counts and shares take in part of that weight.", "The empty d shell of Sr is projected on for the shares, and not for the counts.", "The d shell of Sr is wide enough to take in part of the neighbours' states, so its weight at the Fermi level can be too high.", "These states are calculated without spin–orbit coupling, which would split Pt 5d."], "structure": {"cell": {"a": 7.371, "c": 7.004}, "sites": [["Sr", "6k", 0.33, 0, 0.2529], ["Rh", "1a", 0, 0, 0], ["Pt", "2d", "1/3", "2/3", 0.5]], "relaxed_in": "r²SCAN", "starting_structure": "a calculated one from the Alexandria database"}, "values": {"filled_shells": {"Rh 4d": {"electrons_per_atom": 9.2, "centre_eV": -1.42, "lower_mark_eV": -1.5, "upper_mark_eV": -1.3}, "Pt 5d": {"electrons_per_atom": 9.6, "centre_eV": -2.74, "lower_mark_eV": -3.0, "upper_mark_eV": -2.4}}, "states_at_the_fermi_level_per_eV_per_atom": 0.45, "mean_states_per_eV_per_atom_in_ranges_from_the_fermi_level": {"−1.5 to 0 eV": 0.93, "−0.3 to 0 eV": 0.42, "0 to 0.3 eV": 0.43, "0 to 1.5 eV": 0.65}, "shares_at_the_fermi_level_percent": {"Sr 4d": 61, "Rh 4d": 4, "Pt 5d": 2, "the rest": 33}, "states_at_the_fermi_level_per_eV_per_atom_of_its_element": {"Sr 4d": 0.42, "Rh 4d": 0.16, "Pt 5d": 0.048}}, "ground_state": {"method": "r²SCAN", "program": "our DFT code", "energy_above_hull_meV_per_atom": 47, "magnetic_order": "none"}, "notes_on_the_results": {"notes": ["Within 1.5 eV of the Fermi level the density of states, per eV and atom and averaged over about 0.1 eV, is highest (3.54) at −1.45 eV. It stays above half of that from −1.58 to −1.27 eV, which reaches beyond those 1.5 eV. Within 1.5 eV of the Fermi level it is lowest (0.24) at −1.10 eV."]}, "run_times": {"this_property": ["Our DFT code, r²SCAN single point with density of states, 2 runs (9 atoms, 180 k-points, 1,210-point k-mesh for the density of states): 23 to 25 s each on 16 vCPUs (AMD EPYC).", "Of these, the runs added for the analysis of the shells (methods run: r²SCAN) used 6.1 vCPU-minutes.", "Of these, the runs added for the analysis of the Fermi level (methods run: r²SCAN) used 6.7 vCPU-minutes.", "A calculation may also rest on runs that weren't added for it."]}}